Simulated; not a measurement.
{"formula": "Li4Ca(BO3)2", "space_group": "Pnnm", "property": "spin–orbit splittings at the band edges", "method": {"name": "r²SCAN with spin–orbit coupling", "program": "dft", "known_error": "In our tests on 11 semiconductors with no atom heavier than tellurium, r²SCAN's split-off energies were typically 5% under the measured ones (in Carrier and Wei, arXiv:cond-mat/0403409), while its gaps are usually too narrow, and its spin splittings have had only one test against measurement (Sakano et al., arXiv:1205.3005)."}, "notes": ["The bands, and so the gap, were made self-consistent with spin–orbit coupling, with no atom moved.", "The crystal has an inversion, which with time reversal keeps every level twofold, so no band's spins are split.", "Coordinates of k are in the reciprocal axes of the conventional cell.", "The remaining notes are on the crystal's structure and ground state.", "The gap in r²SCAN is typically 20 to 30% too narrow, by our tests."], "structure": {"cell": {"a": 8.055, "b": 9.211, "c": 3.464}, "sites": [["Li", "4g", 0.169, 0.4523, 0], ["Li", "4g", 0.4854, 0.8019, 0], ["Ca", "2a", 0, 0, 0], ["B", "4g", 0.2274, 0.7098, 0], ["O", "4g", 0.0711, 0.6499, 0], ["O", "4g", 0.2526, 0.8584, 0], ["O", "4g", 0.3647, 0.6188, 0]], "relaxed_in": "r²SCAN", "starting_structure": "a calculated one from the Materials Project"}, "values": {"r²SCAN_gap_without_the_coupling_eV": 5.52, "r²SCAN_gap_with_the_coupling_eV": 5.52, "valence_top_at": "near k = (0, 0.17, 0)", "conduction_bottom_at": "Γ", "valence_spin_splitting_meV": 0, "valence_spin_splitting_coefficient_α_eV_Å": 0, "conduction_spin_splitting_meV": 0, "conduction_spin_splitting_coefficient_α_eV_Å": 0}, "ground_state": {"method": "r²SCAN", "program": "dft", "energy_above_hull_meV_per_atom": 0, "magnetic_order": "none"}, "notes_on_the_results": {"notes": ["Without the coupling, neither edge is a threefold level that lies clear of the other bands, so no split-off energy is given."]}, "run_times": {"this_property": ["r²SCAN+SOC single point with band energies (26 atoms, 40 k-points, with a search for the band edges over many further k-points): 23 s on 16 vCPUs (Intel Xeon)."]}}